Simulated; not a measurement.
{"formula": "YNi2Zn10", "space_group": "Fmmm", "property": "relaxed structure and formation energy", "method": {"name": "r²SCAN", "program": "dft", "known_error": "On alloys and other crystals with few anions or none in our tests, it missed measured formation enthalpies by 0.05 eV per atom and volumes by 1.5% on average. Its competing phases and elements may have used any of our builds. Put on one zero, their energies agreed within 0.13 meV per atom in nine of ten, but about one magnetic run in fifty ended in another state."}, "notes": ["A learned potential took the relaxation's first steps, and DFT finished it. No distortion of lower symmetry was looked for, except any that an order of spins or orbitals brings, so the crystal may be unstable against one.", "The hull is built from a list of measured and predicted phases of these elements, in the same method. Most of those were relaxed by a learned potential and then loosely by DFT, which in a few left the potential's cell as it was.", "In our tests the cohesive energies of 22 transition metals missed by 0.4 eV per atom on average, and a compound carries its elements' errors in proportion.", "The states at the Fermi level are averaged over about 0.1 eV.", "A label such as Zn1 counts that element's sites, in the structure's order.", "The formation energy is relative to hcp Y (ferromagnetic in r²SCAN, unlike the real metal; the moments lower that metal by about 40 meV per Y atom), ferromagnetic fcc Ni and hcp Zn.", "Our list of phases has no other structure of this formula, so none was compared."], "values": {"formation_energy_eV_per_atom": -0.257, "energy_above_hull_meV_per_atom": 43, "cohesive_energy_eV_per_atom": 2.42, "band_gap_eV": 0.0, "states_at_fermi_level_per_eV_per_atom": 0.39, "unenhanced_sommerfeld_coefficient_mJ_per_K2_per_mol_of_atoms": 0.93, "density_g_per_cm3": 7.61, "volume_Å3_per_atom": 14.45, "magnetic_order": "none", "dimensions_of_bonding": 3, "is_polar": false, "nearest_neighbours_Å": {"Ni–Zn": 2.46, "Zn–Zn": 2.48, "Y–Zn": 3.03}, "neighbours": {"Y": "16 Zn (4 at 3.03, 8 at 3.13 and 4 at 3.31 Å) and 4 Ni at 3.32 Å", "Ni": "8 Zn (4 at 2.46 and 4 at 2.55 Å), 2 Ni at 2.48 Å and 2 Y at 3.32 Å [icosahedron]", "Zn1": "10 Zn (2 at 2.48, 4 at 2.57 and 4 at 2.75 Å) and 2 Y at 3.31 Å [icosahedron]", "Zn2": "2 Ni at 2.46 Å, 8 Zn at 2.57 to 2.91 Å and 2 Y at 3.13 Å [distorted icosahedron]", "Zn3": "2 Ni at 2.55 Å, 11 Zn at 2.64 to 3.21 Å and 1 Y at 3.03 Å"}, "lowest_mixture_of_other_formulas": [{"formula": "Y2Ni3Zn14", "space_group": "R-3m", "share_of_atoms": 0.712, "formation_energy_eV_per_atom": -0.35, "structure_is_from": "our own calculations"}, {"formula": "Ni2Zn11", "space_group": "I-43m", "share_of_atoms": 0.269, "formation_energy_eV_per_atom": -0.168, "structure_is_from": "the Materials Project"}, {"formula": "Y2Zn17", "space_group": "R-3m", "share_of_atoms": 0.019, "formation_energy_eV_per_atom": -0.283, "structure_is_from": "the Materials Project"}], "energy_above_that_mixture_meV_per_atom": 43}, "structure": {"cell": {"a": 4.97, "b": 12.304, "c": 12.285}, "sites": [["Y", "4a", 0, 0, 0], ["Ni", "8e", 0.25, 0.25, 0], ["Zn", "8d", 0.25, 0, 0.25], ["Zn", "16m", 0, 0.1133, 0.3941], ["Zn", "16m", 0, 0.181, 0.1671]], "relaxed_in": "r²SCAN", "before_relaxation": {"source": "a calculated one from the Alexandria database", "space_group": "Fmmm", "cell": {"a": 5.011, "b": 12.466, "c": 12.588}, "sites": [["Y", "4a", 0, 0, 0], ["Ni", "8e", 0.25, 0.25, 0], ["Zn", "8d", 0.25, 0, 0.25], ["Zn", "16m", 0, 0.1126, 0.3952], ["Zn", "16m", 0, 0.1814, 0.1659]]}}, "notes_on_the_results": {"notes": ["No lower state came from starting with parallel or opposed spins."]}, "run_times": {"relaxation_and_ground_state": ["The learned potential PET-OMat, first guess at the structure, which DFT may not use (13 atoms): 9 s on 4 vCPUs (AMD EPYC).", "r²SCAN single point, 6 runs (13 atoms): from 12 s (192 k-points, light settings) to 24 s (160 k-points, spin-polarised, light settings) on 4 vCPUs, summing to 1.7 min.", "r²SCAN single point, 6 runs: from 10 s (13 atoms, 160 k-points, spin-polarised, light settings) to 47 s (26 atoms, 96 k-points, spin-polarised, light settings) on 16 vCPUs (AMD EPYC), summing to 2.0 min.", "r²SCAN relaxation, 2 runs (13 atoms): 14 s (180 k-points, 7 steps) and 16 s (500 k-points, 4 steps) on 16 vCPUs (AMD EPYC).", "r²SCAN single point with band energies (13 atoms, 256 k-points, bands at 224 k-points): 19 s on 16 vCPUs (AMD EPYC).", "Together these used 53 vCPU-minutes."]}}